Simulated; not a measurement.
{"formula": "Y2Mo3O12", "space_group": "Pbcn", "property": "electric field gradients and quadrupole couplings", "method": {"name": "r²SCAN", "program": "dft", "known_error": "In our tests on 74 crystals, 83 quadrupole couplings of various elements lay typically 10% from the measured ones, and within 25% four times in five, though small ones can be far off."}, "notes": ["The gradients are for atoms at rest. Vzz is the tensor's principal value of largest size. A coupling is the size of eQVzz/h, for the isotope's tabulated quadrupole moment Q (Stone, IAEA, INDC(NDS)-0833, 2021). A site's number counts its element's sites in the structure's order.", "The remaining notes are on the crystal's structure and ground state.", "A real form can lie above another if it is made at high pressure or temperature. DFT can also misrank two forms, as r²SCAN puts rutile above anatase, and hcp Co above bcc.", "In a wide-gap oxide of Ti, V, Nb, Ta, Mo or W, the gap in r²SCAN is typically 0 to 15% below the measured edge of absorption, by our tests."], "caution": "The crystal's structure or ground state is in some doubt; see the notes after the results.", "structure": {"cell": {"a": 13.982, "b": 10.019, "c": 10.129}, "sites": [["Y", "8d", 0.118, 0.2491, 0.0327], ["Mo", "4c", 0, 0.9741, 0.25], ["Mo", "8d", 0.1433, 0.3924, 0.3837], ["O", "8d", 0.033, 0.3211, 0.4286], ["O", "8d", 0.0605, 0.1272, 0.8651], ["O", "8d", 0.0835, 0.0763, 0.1676], ["O", "8d", 0.1393, 0.4339, 0.9111], ["O", "8d", 0.1644, 0.361, 0.2149], ["O", "8d", 0.2354, 0.3212, 0.48]], "relaxed_in": "r²SCAN", "starting_structure": "a calculated one from the Materials Project"}, "values": {"sites": {"Y": {"Vzz_1e21_V_per_m2": 1.81, "asymmetry": 0.32}, "Mo1": {"Vzz_1e21_V_per_m2": 0.81, "asymmetry": 0.2, "isotope": "95Mo", "quadrupole_coupling_size_MHz": 0.433, "highest_NQR_line_MHz": 0.129}, "Mo2": {"Vzz_1e21_V_per_m2": 0.96, "asymmetry": 0.37, "isotope": "95Mo", "quadrupole_coupling_size_MHz": 0.51, "highest_NQR_line_MHz": 0.149}, "O1": {"Vzz_1e21_V_per_m2": 2.3, "asymmetry": 0.05, "Vzz_axis": "towards a neighbouring Mo", "isotope": "17O", "quadrupole_coupling_size_MHz": 1.42, "highest_NQR_line_MHz": 0.426}, "O2": {"Vzz_1e21_V_per_m2": 2.42, "asymmetry": 0.04, "Vzz_axis": "towards a neighbouring Mo", "isotope": "17O", "quadrupole_coupling_size_MHz": 1.5, "highest_NQR_line_MHz": 0.449}, "O3": {"Vzz_1e21_V_per_m2": 2.26, "asymmetry": 0.04, "Vzz_axis": "towards a neighbouring Mo", "isotope": "17O", "quadrupole_coupling_size_MHz": 1.4, "highest_NQR_line_MHz": 0.419}, "O4": {"Vzz_1e21_V_per_m2": 2.35, "asymmetry": 0.04, "Vzz_axis": "towards a neighbouring Mo", "isotope": "17O", "quadrupole_coupling_size_MHz": 1.45, "highest_NQR_line_MHz": 0.436}, "O5": {"Vzz_1e21_V_per_m2": 2.25, "asymmetry": 0.11, "Vzz_axis": "towards a neighbouring Mo", "isotope": "17O", "quadrupole_coupling_size_MHz": 1.39, "highest_NQR_line_MHz": 0.416}, "O6": {"Vzz_1e21_V_per_m2": 2.37, "asymmetry": 0.07, "Vzz_axis": "towards a neighbouring Mo", "isotope": "17O", "quadrupole_coupling_size_MHz": 1.47, "highest_NQR_line_MHz": 0.44}}}, "ground_state": {"method": "r²SCAN", "program": "dft", "energy_above_hull_meV_per_atom": 8, "magnetic_order": "none"}, "notes_on_the_results": {"notes": ["By Löwdin's projections, O2's p orbital along the axis of Vzz holds 1.54 electrons, and the two across it 1.66 each on average; O4's p orbital along the axis of Vzz holds 1.54 electrons, and the two across it 1.65 each on average; O6's p orbital along the axis of Vzz holds 1.55 electrons, and the two across it 1.66 each on average. These counts move charge from anions to cations, so they compare only between sites with like neighbours, and to about 0.03 electron. So small an imbalance says little about the gradient.", "The remaining notes are on the crystal's structure and ground state.", "The crystal lies 8 meV per atom above another structure of this formula, one built by analogy with a form of Sm₂Mo₃O₁₂, in space group C2/c."]}, "run_times": {"this_property": ["r²SCAN single point with electric field gradients (68 atoms, 36 k-points): 42 s on 16 vCPUs (Intel Xeon).", "r²SCAN single point (68 atoms, 36 k-points): 87 s on 16 vCPUs (Intel Xeon).", "Together these used 34 vCPU-minutes."]}}